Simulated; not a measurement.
{"formula": "La2RuAuIn", "space_group": "P2_1/m", "property": "Mössbauer parameters", "of": {"nucleus": "99Ru"}, "method": {"name": "r²SCAN", "program": "dft", "known_error": "In our tests its isomer shifts missed 11 measured ones by 0.06 mm/s on average, of a range of 1.9."}, "notes": ["The parameters are for atoms at rest. Velocities are for the γ ray of 89.4 keV. The coupling is eQVzz, for the excited level's tabulated quadrupole moment Q of +231 mb (Stone, IAEA, INDC(NDS)-0833, 2021).", "The isomer shift is against Ru metal, from the density at the nucleus by a straight line that is fitted to the measured shifts of 11 sites. Four of those are complex ions, which we calculated in salts of our own choice. We haven't compared this nucleus's calculated couplings with measured ones.", "Spin–orbit coupling is left out, which can move the gradients at and beside Au and In. In our tests it moved some heavy elements' by next to nothing, and Bi's in Bi₂Se₃ by over half."], "values": {"sites": {"Ru": {"isomer_shift_mm_per_s": -0.01, "quadrupole_coupling_mm_per_s": -1.23, "Vzz_1e21_V_per_m2": -15.9, "asymmetry": 0.17, "Vzz_axis": "towards a neighbouring In"}}}, "structure": {"cell": {"a": 7.962, "b": 4.134, "c": 8.288, "beta": 109.49}, "sites": [["La", "2e", 0.0385, 0.25, 0.2382], ["La", "2e", 0.6472, 0.25, 0.3801], ["Ru", "2e", 0.1119, 0.25, 0.63], ["Au", "2e", 0.6709, 0.25, 0.7917], ["In", "2e", 0.3369, 0.25, 0.958]], "relaxed_in": "r²SCAN", "starting_structure": "a calculated one from the Alexandria database"}, "ground_state": {"method": "r²SCAN", "program": "dft", "energy_above_hull_meV_per_atom": 41, "magnetic_order": "none"}, "notes_on_the_results": {"notes": ["By Löwdin's projections, Ru's d orbitals hold 7.53 electrons, and dxy + dx²−y² − (dxz + dyz)/2 − dz² is +0.12, with z along the axis of Vzz. These counts move charge from anions to cations, so they compare only between sites with like neighbours, and to about 0.03 electron. A positive imbalance makes Vzz more positive, but uneven p orbitals, which aren't counted, often outweigh it."]}, "run_times": {"this_property": ["r²SCAN single point with electric field gradients, 2 runs (10 atoms): 25 s (704 k-points) and 46 s (1,584 k-points) on 16 vCPUs (AMD EPYC).", "r²SCAN single point (10 atoms, 360 k-points): 21 s on 16 vCPUs (AMD EPYC).", "Together these used 25 vCPU-minutes."]}}